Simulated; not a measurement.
{"formula": "Sc2GaAl", "space_group": "P4/mmm", "property": "Bader charges", "method": {"name": "r²SCAN, with Bader's analysis of the density", "program": "our DFT code", "known_error": "In our tests on over 100 crystals, our DFT code's and VASP's mean charges of an element differed by 0.01 e in the median, and by about 0.3 e at most, in perchlorates, where our DFT code's match a calculation with all the electrons."}, "notes": ["A Bader charge is not an oxidation state: in a salt it's usually smaller, and in an alloy it also counts how the atoms share the space.", "Our own script averages the atoms' charges, and gives any maximum of the density on a bond between two like atoms of a non-metal or metalloid to those atoms.", "Electrons between the atoms, as in an electride, count as an atom's unless the density has a maximum there."], "values": {"mean_charges_e": {"Sc": 1.32, "Ga": -1.41, "Al": -1.24}, "mean_basin_volumes_Å3": {"Sc": 12.4, "Ga": 25.1, "Al": 25.6}}, "structure": {"cell": {"a": 3.35, "c": 6.736}, "sites": [["Sc", "2g", 0, 0, 0.2448], ["Ga", "1c", 0.5, 0.5, 0], ["Al", "1d", 0.5, 0.5, 0.5]], "relaxed_in": "r²SCAN", "starting_structure": "a calculated one from the Alexandria database"}, "ground_state": {"method": "r²SCAN", "program": "our DFT code", "energy_above_hull_meV_per_atom": 55, "magnetic_order": "none"}, "run_times": {"this_property": ["Our DFT code, r²SCAN single point with Bader charges (4 atoms, 2,744 k-points): 14 s on 4 vCPUs (AMD EPYC)."]}}